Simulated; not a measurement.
{"formula": "LaRh4O8", "space_group": "C2/m", "property": "magnetic ground state among collinear orders", "method": {"name": "r²SCAN", "program": "dft", "known_error": "On oxides and halides that come out as metals without a U in our tests, it told rightly whether a magnet has a net moment or is an antiferromagnet in 25 of 44, and gave moments to 32 of 38 that have no magnetic order. Its competing phases and elements may have used any of our builds. Put on one zero, their energies agreed within 0.13 meV per atom in nine of ten, but about one magnetic run in fifty ended in another state."}, "notes": ["The moments are spins alone, and a site's is that within a sphere whose radius is about 0.4 of its atom's shortest bond.", "A label such as Rh1 counts that element's sites, in the structure's order.", "Without a U, r²SCAN can turn an insulating oxide or halide with moments into a metal.", "r²SCAN can give a metal moments that are too large, or that the real one lacks, and can choose the wrong order."], "caution": "Some of these results are doubtful; see the notes after them.", "structure": {"cell": {"a": 10.606, "b": 6.119, "c": 7.696, "beta": 132.94}, "sites": [["La", "2a", 0, 0, 0], ["Rh", "4h", 0, 0.2518, 0.5], ["Rh", "4i", 0.2591, 0, 0.516], ["O", "4i", 0.0014, 0, 0.6788], ["O", "4i", 0.495, 0, 0.3285], ["O", "8j", 0.2419, 0.2416, 0.316]], "relaxed_in": "r²SCAN", "starting_structure": "a calculated one from the Alexandria database"}, "values": {"magnetic_order": "ferromagnetic", "kind_of_order_is_decided_in_this_method": false, "net_moment_μB_per_formula_unit": 1.0, "magnetisation_T": 0.064, "site_moments_μB": {"Rh1": 0.2, "Rh2": 0.06, "O1": 0.03, "O2": 0.11}, "spin_polarisation_at_fermi_level_percent": -99, "whole_band_gap_of_the_insulating_spin_eV": 1.77, "list_of_orders": [{"order": "parallel spins", "energy_meV_per_magnetic_atom": 0}, {"order": "spins opposed in none of the Rh1–Rh1 pairs at 3.08 Å, none at 5.30 Å and all at 5.63 Å", "energy_meV_per_magnetic_atom": 0.0}, {"order": "spins opposed in none of the Rh1–Rh1 pairs at 3.08 Å, all at 5.30 Å and all at 5.63 Å", "energy_meV_per_magnetic_atom": 3.4}, {"order": "spins opposed in none of the Rh1–Rh1 pairs at 3.08 Å, all at 5.30 Å and none at 5.63 Å", "energy_meV_per_magnetic_atom": 3.6}]}, "ground_state": {"method": "r²SCAN", "program": "dft", "energy_above_hull_meV_per_atom": 80}, "notes_on_the_results": {"notes": ["By their coarse meshes of k-points, the list's energies can be several meV off.", "The polarisation is averaged over about 0.1 eV, and is negative since it favours the minority spin.", "Another structure of this formula, one from Alexandria in space group R-3m, lies 20 meV per atom below the crystal.", "The magnetic order is undecided, since the lowest states are too close to rank with confidence. One of them has opposed spins and no net moment, and the values are for another.", "This is the lowest state found from nine collinear starts. The list's distances and energies, per magnetic atom, are from rougher runs with fewer k-points, on the structure relaxed from parallel spins. With the full k-points, and relaxed only where that promised a gain, the best other state lies within 0.1 meV per magnetic atom of it. The list leaves out further states, from +5.7 up. The atoms that count as magnetic here are half of the Rh.", "The ground state's Fermi level lies about 0.2 eV below a gap of about 1.4 eV, with 1 hole between them for every 13 atoms. It is a half-metal, with its gap in the majority spin."]}}